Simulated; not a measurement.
{"formula": "InAs2Se6", "space_group": "C2/c", "property": "surface energy and work function", "of": {"face": "(1 1 0)", "terminations": ["2 Se, with As at 0.11 Å beneath it as cut", "As, with Se at 0.18 Å beneath it as cut"]}, "method": {"name": "r²SCAN+rVV10 on a slab", "program": "dft"}, "notes": ["The cut breaks 3.0 As–Se (2.38 to 2.57 Å) and 1.5 In–Se (2.61 Å) bonds per nm², for the two new faces together.", "The slab's two sides differ, so its energy and stress are their means, and any pair of numbers is in the order of the terminations.", "The slab is bare and stoichiometric. A learned potential (PET-OMat) chose its cut and starting positions, from which r²SCAN+rVV10 relaxed it, with its middle held."], "caution": "Some of these results are doubtful; see the notes after them.", "structure": {"cell": {"a": 13.681, "b": 12.244, "c": 7.869, "beta": 123.3}, "sites": [["In", "4e", 0, 0.1503, 0.25], ["As", "8f", 0.1968, 0.4039, 0.4884], ["Se", "8f", 0.0636, 0.4476, 0.9856], ["Se", "8f", 0.1388, 0.2501, 0.5955], ["Se", "8f", 0.1415, 0.0445, 0.1855]], "relaxed_in": "r²SCAN+rVV10", "starting_structure": "a calculated one from the Alexandria database", "slab": {"atoms": 36, "thickness_A": 16.7, "surface_cell": {"a": 7.87, "b": 9.18, "gamma": 65.9}}}, "values": {"mean_surface_energy_J_per_m2": null, "work_function_eV": null}, "ground_state": {"method": "r²SCAN+rVV10", "program": "dft", "energy_above_hull_meV_per_atom": 109, "magnetic_order": "none"}, "notes_on_the_results": {"notes": ["More than 3.5 Å below the face, neighbouring atoms move 0.7 Å against each other as the slab relaxes, so it may no longer be a piece of this crystal. So its figures are unreliable, and none is given as a value.", "The remaining notes are on the crystal's structure and ground state.", "The crystal's relaxation moved far from the starting structure.", "The ground state's bands, in r²SCAN+rVV10, touch or overlap only slightly, and that functional can close a real gap."], "on_the_method": {"known_error": "None applies, since it gives no value."}}, "run_times": {"this_property": ["The learned potential PET-OMat, first guess at the structure, which DFT may not use (18 atoms): 14 s on 4 vCPUs (AMD EPYC).", "The learned potential PET-OMat, screening and relaxations of candidate slabs, 4 runs (at most 128 atoms): from 75 s (1 face) to 13 min (14 faces) on 16 vCPUs (AMD EPYC), summing to 18 min.", "r²SCAN+rVV10 relaxation in a fixed cell, 4 runs (36 atoms, cell with vacuum): from 85 s (16 k-points, 8 steps) to 5.0 min (20 k-points, 20 steps) on 16 vCPUs (AMD EPYC), summing to 11 min.", "r²SCAN+rVV10 single point, 7 runs: from 39 s (18 atoms, 360 k-points) to 94 s (36 atoms, 42 k-points, cell with vacuum) on 16 vCPUs (AMD EPYC), summing to 7.4 min.", "r²SCAN+rVV10 single point with band energies (36 atoms, 36 k-points, bands at 14 k-points, cell with vacuum): 84 s on 16 vCPUs (AMD EPYC).", "Together these used 10 vCPU-hours.", "These runs were for 4 cuts of its faces together."]}}